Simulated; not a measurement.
{"material": "amorphous Sc₀.₉Al₀.₁O₁.₂₉N₀.₁₄ on 4H-SiC", "family": "amorphous insulators on GaN and silicon carbide", "design": {"channel": "4H-SiC", "host": "Sc", "guest": "Al", "share": 0.1, "nitrogen": 0.1}, "what": "one periodic stack of partly crystallised Sc₀.₉Al₀.₁O₁.₂₉N₀.₁₄ and 4H-SiC(0001), with two interfaces", "formula": "Al4Sc37C120H24N7O63Si120", "method": "Quenched from the melt with the learned potential PET-MAD, and partly relaxed in r²SCAN with the channel's inner planes held. The barriers use this stack's line-up, HSE06 edges for the channel, and dielectric-dependent PBE0 edges for the vibrating glass. The channel is two mirrored halves, whose backs are capped with hydrogen and face each other across a gap.", "check_against_measurements": {"summary": "Barriers for holes were compared with 18 photoemission values from three groups, mostly of simple oxides on GaN. A change of insulator within one group's values was 0.63 eV off, against 1.03 eV for predicting no change, but among the metal oxides alone it was hardly better than predicting no change. Barriers for electrons failed the same check (1.6 eV off, no better than no change), and oxynitrides, the interface's own dipole and the other properties are unchecked.", "properties": {"barrier for holes": {"bar": "missed, with an error in a change of 0.63 eV, where 0.5 was allowed and predicting no change gives 1.03", "least_change_taken_as_resolved": "0.65 eV"}}, "failed": {"barrier for electrons": "an error in a change of 1.63 eV, against a bar of 0.50 and 1.60 for predicting no change"}}, "known_limit": "Against 12 measured cases on GaN and SiC, ten of this method's conduction edges were within about 0.8 eV, as often high as low. MgO's was about 3 eV too low, and that of an oxide of Al and Ti 1.5 eV too high. So a change in the barrier for electrons between insulators was no better than predicting none.", "caveats": ["By our own rule, a cell is partly crystallised if its cations' strongest Bragg peak is over half a perfect crystal's. Glassy ones have 0.15 to 0.4 of it, and some lie between.", "The hybrid's gaps of these glasses can miss those of real films by about 2 eV either way. Silica's is 9.9 eV against a measured 8.9 (Afanas'ev and Stesmans, 2000), and MgO's barriers on GaN are 2.3 eV for holes and 0.1 for electrons, against a measured 1.2 and 2.8 (Supardan and colleagues, 2019)."], "quench_ps": 13.8, "partly_crystallised": true, "strongest_bragg_peak_of_the_cations": 0.626, "barriers_ev": {"electrons": 0.212, "holes": 1.655}, "r2scan_gap_at_one_k_point_ev": 2.56, "largest_force_left_ev_angstrom": 0.045, "structure_from_learned_potential": {"lattice_angstrom": [[9.228, 5.328, 0.0], [-9.228, 5.328, 0.0], [0.0, 0.0, 43.412]], "sites_fractional": [["Si", 0.9959, 0.4948, 0.631], ["Si", 0.162, 0.8289, 0.6302], ["Si", 0.9947, 0.9962, 0.6308], ["Si", 0.1623, 0.3294, 0.6327], ["Si", 0.329, 0.6615, 0.6318], ["Si", 0.3294, 0.161, 0.6308], ["Si", 0.496, 0.4973, 0.632], ["Si", 0.6608, 0.8285, 0.6311], ["Si", 0.4958, 0.995, 0.6314], ["Si", 0.6612, 0.3259, 0.6331], ["Si", 0.8288, 0.6628, 0.6306], ["Si", 0.8299, 0.1635, 0.6323], ["C", 0.1627, 0.6623, 0.617], ["C", 0.3292, 0.9956, 0.6164], ["C", 0.1628, 0.1626, 0.6172], ["C", 0.3295, 0.4958, 0.6169], ["C", 0.4955, 0.8285, 0.6169], ["C", 0.4971, 0.3298, 0.6179], ["C", 0.6629, 0.663, 0.6168], ["C", 0.8288, 0.9967, 0.6173], ["C", 0.664, 0.163, 0.6172], ["C", 0.8283, 0.4947, 0.6177], ["C", 0.9957, 0.8303, 0.6163], ["C", 0.9963, 0.3295, 0.617], ["Si", 0.1661, 0.6657, 0.5733], ["Si", 0.3327, 0.9994, 0.5732], ["Si", 0.1661, 0.1662, 0.5735], ["Si", 0.3327, 0.4993, 0.5736], ["Si", 0.4992, 0.8324, 0.5734], ["Si", 0.4996, 0.3328, 0.5738], ["Si", 0.6657, 0.666, 0.5733], ["Si", 0.8324, 0.9997, 0.5735], ["Si", 0.6665, 0.1664, 0.5737], ["Si", 0.8321, 0.4986, 0.5736], ["Si", 0.9993, 0.8331, 0.573], ["Si", 0.9994, 0.3327, 0.5736], ["C", 0.1667, 0.5, 0.5589], ["C", 0.3333, 0.8333, 0.5589], ["C", 0.1667, 1.0, 0.5589], ["C", 0.3333, 0.3333, 0.5589], ["C", 0.5, 0.6667, 0.5589], ["C", 0.5, 0.1667, 0.5589], ["C", 0.6667, 0.5, 0.5589], ["C", 0.8333, 0.8333, 0.5589], ["C", 0.6667, 1.0, 0.5589], ["C", 0.8333, 0.3333, 0.5589], ["C", 0.0, 0.6667, 0.5589], ["C", 0.0, 0.1667, 0.5589], ["Si", 0.1667, 0.5, 0.5153], ["Si", 0.3333, 0.8333, 0.5153], ["Si", 0.1667, 1.0, 0.5153], ["Si", 0.3333, 0.3333, 0.5153], ["Si", 0.5, 0.6667, 0.5153], ["Si", 0.5, 0.1667, 0.5153], ["Si", 0.6667, 0.5, 0.5153], ["Si", 0.8333, 0.8333, 0.5153], ["Si", 0.6667, 1.0, 0.5153], ["Si", 0.8333, 0.3333, 0.5153], ["Si", 0.0, 0.6667, 0.5153], ["Si", 0.0, 0.1667, 0.5153], ["C", 0.1667, 0.6667, 0.5007], ["C", 0.3333, 0.0, 0.5007], ["C", 0.1667, 0.1667, 0.5007], ["C", 0.3333, 0.5, 0.5007], ["C", 0.5, 0.8333, 0.5007], ["C", 0.5, 0.3333, 0.5007], ["C", 0.6667, 0.6667, 0.5007], ["C", 0.8333, 0.0, 0.5007], ["C", 0.6667, 0.1667, 0.5007], ["C", 0.8333, 0.5, 0.5007], ["C", 0.0, 0.8333, 0.5007], ["C", 0.0, 0.3333, 0.5007], ["Si", 0.1667, 0.6667, 0.4573], ["Si", 0.3333, 0.0, 0.4573], ["Si", 0.1667, 0.1667, 0.4573], ["Si", 0.3333, 0.5, 0.4573], ["Si", 0.5, 0.8333, 0.4573], ["Si", 0.5, 0.3333, 0.4573], ["Si", 0.6667, 0.6667, 0.4573], ["Si", 0.8333, 0.0, 0.4573], ["Si", 0.6667, 0.1667, 0.4573], ["Si", 0.8333, 0.5, 0.4573], ["Si", 0.0, 0.8333, 0.4573], ["Si", 0.0, 0.3333, 0.4573], ["C", 1.0, 0.5, 0.4429], ["C", 0.1667, 0.8333, 0.4429], ["C", 0.0, 0.0, 0.4429], ["C", 0.1667, 0.3333, 0.4429], ["C", 0.3333, 0.6667, 0.4429], ["C", 0.3333, 0.1667, 0.4429], ["C", 0.5, 0.5, 0.4429], ["C", 0.6667, 0.8333, 0.4429], ["C", 0.5, 1.0, 0.4429], ["C", 0.6667, 0.3333, 0.4429], ["C", 0.8333, 0.6667, 0.4429], ["C", 0.8333, 0.1667, 0.4429], ["Si", 1.0, 0.5, 0.3993], ["Si", 0.1667, 0.8333, 0.3993], ["Si", 0.0, 0.0, 0.3993], ["Si", 0.1667, 0.3333, 0.3993], ["Si", 0.3333, 0.6667, 0.3993], ["Si", 0.3333, 0.1667, 0.3993], ["Si", 0.5, 0.5, 0.3993], ["Si", 0.6667, 0.8333, 0.3993], ["Si", 0.5, 1.0, 0.3993], ["Si", 0.6667, 0.3333, 0.3993], ["Si", 0.8333, 0.6667, 0.3993], ["Si", 0.8333, 0.1667, 0.3993], ["C", 0.1667, 0.6667, 0.3847], ["C", 0.3333, 0.0, 0.3847], ["C", 0.1667, 0.1667, 0.3847], ["C", 0.3333, 0.5, 0.3847], ["C", 0.5, 0.8333, 0.3847], ["C", 0.5, 0.3333, 0.3847], ["C", 0.6667, 0.6667, 0.3847], ["C", 0.8333, 0.0, 0.3847], ["C", 0.6667, 0.1667, 0.3847], ["C", 0.8333, 0.5, 0.3847], ["C", 0.0, 0.8333, 0.3847], ["C", 0.0, 0.3333, 0.3847], ["H", 0.1667, 0.6667, 0.3601], ["H", 0.3333, 0.0, 0.3601], ["H", 0.1667, 0.1667, 0.3601], ["H", 0.3333, 0.5, 0.3601], ["H", 0.5, 0.8333, 0.3601], ["H", 0.5, 0.3333, 0.3601], ["H", 0.6667, 0.6667, 0.3601], ["H", 0.8333, 0.0, 0.3601], ["H", 0.6667, 0.1667, 0.3601], ["H", 0.8333, 0.5, 0.3601], ["H", 0.0, 0.8333, 0.3601], ["H", 0.0, 0.3333, 0.3601], ["Si", 0.0062, 0.511, 0.9992], ["Si", 0.1714, 0.8474, 0.9981], ["Si", 0.0011, 0.0094, 0.999], ["Si", 0.1695, 0.3461, 0.0001], ["Si", 0.3341, 0.6747, 0.0007], ["Si", 0.3388, 0.1761, 0.9989], ["Si", 0.5016, 0.5097, 0.9992], ["Si", 0.6711, 0.8408, 0.9997], ["Si", 0.5019, 0.0057, 0.0006], ["Si", 0.6666, 0.3369, 0.0024], ["Si", 0.8367, 0.6726, 0.9996], ["Si", 0.8335, 0.1747, 0.0004], ["C", 0.1692, 0.6772, 0.0142], ["C", 0.3369, 0.0095, 0.0145], ["C", 0.17, 0.1754, 0.0127], ["C", 0.3355, 0.5076, 0.0148], ["C", 0.503, 0.8385, 0.0141], ["C", 0.5015, 0.3416, 0.0142], ["C", 0.6699, 0.6727, 0.0138], ["C", 0.8353, 0.0072, 0.0143], ["C", 0.6674, 0.1716, 0.0156], ["C", 0.8359, 0.5053, 0.0142], ["C", 0.0007, 0.8412, 0.0134], ["C", 0.0022, 0.3414, 0.0145], ["Si", 0.167, 0.6686, 0.0577], ["Si", 0.3337, 0.0016, 0.0578], ["Si", 0.1672, 0.1679, 0.0574], ["Si", 0.3335, 0.5011, 0.0581], ["Si", 0.5004, 0.834, 0.0579], ["Si", 0.4998, 0.3345, 0.058], ["Si", 0.6673, 0.6676, 0.0577], ["Si", 0.8337, 0.0009, 0.0579], ["Si", 0.6667, 0.1673, 0.0585], ["Si", 0.8343, 0.5011, 0.058], ["Si", 0.9999, 0.8347, 0.0574], ["Si", 0.0006, 0.3349, 0.0579], ["C", 0.1667, 0.5, 0.0724], ["C", 0.3333, 0.8333, 0.0724], ["C", 0.1667, 1.0, 0.0724], ["C", 0.3333, 0.3333, 0.0724], ["C", 0.5, 0.6667, 0.0724], ["C", 0.5, 0.1667, 0.0724], ["C", 0.6667, 0.5, 0.0724], ["C", 0.8333, 0.8333, 0.0724], ["C", 0.6667, 1.0, 0.0724], ["C", 0.8333, 0.3333, 0.0724], ["C", 0.0, 0.6667, 0.0724], ["C", 0.0, 0.1667, 0.0724], ["Si", 0.1667, 0.5, 0.116], ["Si", 0.3333, 0.8333, 0.116], ["Si", 0.1667, 1.0, 0.116], ["Si", 0.3333, 0.3333, 0.116], ["Si", 0.5, 0.6667, 0.116], ["Si", 0.5, 0.1667, 0.116], ["Si", 0.6667, 0.5, 0.116], ["Si", 0.8333, 0.8333, 0.116], ["Si", 0.6667, 1.0, 0.116], ["Si", 0.8333, 0.3333, 0.116], ["Si", 0.0, 0.6667, 0.116], ["Si", 0.0, 0.1667, 0.116], ["C", 0.1667, 0.6667, 0.1305], ["C", 0.3333, 0.0, 0.1305], ["C", 0.1667, 0.1667, 0.1305], ["C", 0.3333, 0.5, 0.1305], ["C", 0.5, 0.8333, 0.1305], ["C", 0.5, 0.3333, 0.1305], ["C", 0.6667, 0.6667, 0.1305], ["C", 0.8333, 0.0, 0.1305], ["C", 0.6667, 0.1667, 0.1305], ["C", 0.8333, 0.5, 0.1305], ["C", 0.0, 0.8333, 0.1305], ["C", 0.0, 0.3333, 0.1305], ["Si", 0.1667, 0.6667, 0.174], ["Si", 0.3333, 0.0, 0.174], ["Si", 0.1667, 0.1667, 0.174], ["Si", 0.3333, 0.5, 0.174], ["Si", 0.5, 0.8333, 0.174], ["Si", 0.5, 0.3333, 0.174], ["Si", 0.6667, 0.6667, 0.174], ["Si", 0.8333, 0.0, 0.174], ["Si", 0.6667, 0.1667, 0.174], ["Si", 0.8333, 0.5, 0.174], ["Si", 0.0, 0.8333, 0.174], ["Si", 0.0, 0.3333, 0.174], ["C", 1.0, 0.5, 0.1884], ["C", 0.1667, 0.8333, 0.1884], ["C", 0.0, 0.0, 0.1884], ["C", 0.1667, 0.3333, 0.1884], ["C", 0.3333, 0.6667, 0.1884], ["C", 0.3333, 0.1667, 0.1884], ["C", 0.5, 0.5, 0.1884], ["C", 0.6667, 0.8333, 0.1884], ["C", 0.5, 1.0, 0.1884], ["C", 0.6667, 0.3333, 0.1884], ["C", 0.8333, 0.6667, 0.1884], ["C", 0.8333, 0.1667, 0.1884], ["Si", 1.0, 0.5, 0.232], ["Si", 0.1667, 0.8333, 0.232], ["Si", 0.0, 0.0, 0.232], ["Si", 0.1667, 0.3333, 0.232], ["Si", 0.3333, 0.6667, 0.232], ["Si", 0.3333, 0.1667, 0.232], ["Si", 0.5, 0.5, 0.232], ["Si", 0.6667, 0.8333, 0.232], ["Si", 0.5, 1.0, 0.232], ["Si", 0.6667, 0.3333, 0.232], ["Si", 0.8333, 0.6667, 0.232], ["Si", 0.8333, 0.1667, 0.232], ["C", 0.1667, 0.6667, 0.2465], ["C", 0.3333, 0.0, 0.2465], ["C", 0.1667, 0.1667, 0.2465], ["C", 0.3333, 0.5, 0.2465], ["C", 0.5, 0.8333, 0.2465], ["C", 0.5, 0.3333, 0.2465], ["C", 0.6667, 0.6667, 0.2465], ["C", 0.8333, 0.0, 0.2465], ["C", 0.6667, 0.1667, 0.2465], ["C", 0.8333, 0.5, 0.2465], ["C", 0.0, 0.8333, 0.2465], ["C", 0.0, 0.3333, 0.2465], ["H", 0.1667, 0.6667, 0.2712], ["H", 0.3333, 0.0, 0.2712], ["H", 0.1667, 0.1667, 0.2712], ["H", 0.3333, 0.5, 0.2712], ["H", 0.5, 0.8333, 0.2712], ["H", 0.5, 0.3333, 0.2712], ["H", 0.6667, 0.6667, 0.2712], ["H", 0.8333, 0.0, 0.2712], ["H", 0.6667, 0.1667, 0.2712], ["H", 0.8333, 0.5, 0.2712], ["H", 0.0, 0.8333, 0.2712], ["H", 0.0, 0.3333, 0.2712], ["O", 0.8347, 0.6689, 0.6686], ["O", 0.5099, 0.0139, 0.9635], ["Sc", 0.8111, 0.306, 0.7012], ["Sc", 0.5413, 0.7485, 0.8191], ["Sc", 0.6645, 0.9783, 0.749], ["O", 0.6655, 0.7094, 0.9069], ["Sc", 0.6443, 0.476, 0.734], ["O", 0.9995, 0.0268, 0.9604], ["Sc", 0.9078, 0.8473, 0.7629], ["Al", 0.824, 0.4837, 0.9482], ["Sc", 0.8633, 0.3866, 0.8761], ["Sc", 0.333, 0.3354, 0.696], ["O", 0.4778, 0.8345, 0.7866], ["O", 0.0974, 0.9733, 0.7786], ["O", 0.6858, 0.884, 0.8491], ["O", 0.4623, 0.2916, 0.726], ["O", 0.1759, 0.7137, 0.7908], ["Sc", 0.1692, 0.5408, 0.8145], ["O", 0.8403, 0.9716, 0.7313], ["O", 0.3333, 0.4992, 0.7199], ["O", 0.8456, 0.5285, 0.9084], ["O", 0.4936, 0.5175, 0.9617], ["O", 0.4819, 0.8308, 0.7267], ["O", 0.1979, 0.686, 0.9075], ["Sc", 0.2195, 0.5452, 0.8768], ["N", 0.1566, 0.3236, 0.6717], ["O", 0.3248, 0.6544, 0.6695], ["O", 0.8668, 0.0535, 0.9032], ["O", 0.8368, 0.167, 0.6703], ["O", 0.3048, 0.9858, 0.7245], ["O", 0.6781, 0.8391, 0.9617], ["O", 0.6686, 0.3379, 0.9635], ["N", 0.6526, 0.1571, 0.7309], ["O", 0.6569, 0.3107, 0.6711], ["Al", 0.339, 0.3709, 0.8254], ["O", 0.5158, 0.8842, 0.9045], ["O", 0.2751, 0.2636, 0.7916], ["Al", 0.8384, 0.8791, 0.8347], ["O", 0.0393, 0.5558, 0.8484], ["O", 0.6572, 0.8177, 0.6691], ["O", 0.8398, 0.6561, 0.961], ["O", 0.1648, 0.1519, 0.7203], ["O", 0.6784, 0.2176, 0.8982], ["O", 0.4934, 0.5005, 0.6698], ["Sc", 0.1901, 0.0712, 0.8195], ["O", 0.4902, 0.9956, 0.6682], ["Sc", 0.1818, 0.033, 0.9316], ["Sc", 0.9883, 0.5521, 0.7618], ["N", 0.1737, 0.8746, 0.9599], ["N", 0.0081, 0.521, 0.9591], ["Sc", 0.2913, 0.1442, 0.7571], ["O", 0.5239, 0.3787, 0.9022], ["O", 0.3542, 0.1956, 0.9601], ["O", 0.8643, 0.2205, 0.8528], ["O", 0.9811, 0.817, 0.7203], ["O", 0.9033, 0.6597, 0.787], ["O", 0.3641, 0.0632, 0.9041], ["Sc", 0.9912, 0.6587, 0.6954], ["O", 0.2039, 0.8995, 0.8421], ["O", 0.1391, 0.6525, 0.7279], ["Sc", 0.6157, 0.2052, 0.7753], ["O", 0.1467, 0.8232, 0.6681], ["Sc", 0.4912, 0.1256, 0.6995], ["Sc", 0.32, 0.8308, 0.7495], ["O", 0.3475, 0.7133, 0.8447], ["Sc", 0.3789, 0.9149, 0.8156], ["Sc", 0.488, 0.6787, 0.7002], ["Sc", 0.8105, 0.8168, 0.6963], ["Sc", 0.3475, 0.8816, 0.8844], ["Sc", 0.031, 0.7216, 0.8276], ["O", 0.9934, 0.4958, 0.6697], ["O", 0.3272, 0.154, 0.6693], ["Sc", 0.994, 0.1633, 0.7007], ["O", 0.9905, 0.3291, 0.7216], ["N", 0.9964, 0.0603, 0.8335], ["Sc", 0.1635, 0.4935, 0.6992], ["O", 0.8342, 0.1804, 0.9632], ["O", 0.5051, 0.539, 0.822], ["Sc", 0.7001, 0.5648, 0.8857], ["O", 0.6963, 0.4202, 0.8503], ["O", 0.1701, 0.3662, 0.9614], ["N", 0.1911, 0.3928, 0.8423], ["O", 0.7482, 0.7932, 0.7979], ["Sc", 0.0513, 0.7216, 0.9307], ["O", 0.008, 0.865, 0.9097], ["O", 0.8412, 0.4969, 0.7249], ["Sc", 0.9243, 0.2042, 0.8097], ["Sc", 0.7037, 0.5562, 0.8116], ["Sc", 0.3659, 0.3715, 0.9294], ["Sc", 0.0511, 0.2014, 0.8708], ["Sc", 0.508, 0.2272, 0.8688], ["O", 0.5031, 0.0311, 0.8533], ["Sc", 0.5071, 0.7243, 0.932], ["O", 0.7388, 0.1118, 0.7883], ["O", 0.9866, 0.9906, 0.6696], ["O", 0.1701, 0.2076, 0.9103], ["Sc", 0.1572, 0.985, 0.696], ["Sc", 0.8391, 0.8715, 0.9276], ["O", 0.3283, 0.668, 0.9627], ["Al", 0.176, 0.5323, 0.9393], ["O", 0.8441, 0.718, 0.847], ["O", 0.3296, 0.534, 0.9135], ["N", 0.4025, 0.0651, 0.7851], ["O", 0.6619, 0.6678, 0.7254], ["Sc", 0.6844, 0.0355, 0.8781], ["O", 0.0007, 0.4062, 0.789], ["O", 0.3483, 0.2344, 0.8471], ["Sc", 0.5339, 0.16, 0.9351], ["O", 0.039, 0.3836, 0.9038], ["O", 0.6491, 0.4129, 0.7775], ["Sc", 0.9886, 0.2085, 0.9357]]}, "structure_after_r2scan": {"lattice_angstrom": [[9.228, 5.328, 0.0], [-9.228, 5.328, 0.0], [0.0, 0.0, 43.412]], "sites_fractional": [["Si", 0.9963, 0.4933, 0.6308], ["Si", 0.1623, 0.8271, 0.6302], ["Si", 0.9949, 0.9945, 0.6308], ["Si", 0.1627, 0.3275, 0.6327], ["Si", 0.3299, 0.6604, 0.6316], ["Si", 0.3299, 0.1594, 0.6308], ["Si", 0.4964, 0.4957, 0.632], ["Si", 0.6614, 0.827, 0.6312], ["Si", 0.4964, 0.9934, 0.6313], ["Si", 0.6617, 0.3244, 0.6331], ["Si", 0.8294, 0.6612, 0.6306], ["Si", 0.8304, 0.1618, 0.6322], ["C", 0.1633, 0.661, 0.617], ["C", 0.3297, 0.9941, 0.6165], ["C", 0.1633, 0.161, 0.6173], ["C", 0.3301, 0.4946, 0.617], ["C", 0.4963, 0.8274, 0.617], ["C", 0.4975, 0.3285, 0.618], ["C", 0.6634, 0.6616, 0.6169], ["C", 0.8291, 0.9952, 0.6174], ["C", 0.6645, 0.1617, 0.6173], ["C", 0.8287, 0.4934, 0.6177], ["C", 0.9961, 0.829, 0.6164], ["C", 0.9968, 0.3281, 0.6171], ["Si", 0.1663, 0.6655, 0.5733], ["Si", 0.3326, 0.999, 0.5732], ["Si", 0.1661, 0.1658, 0.5736], ["Si", 0.3326, 0.4989, 0.5737], ["Si", 0.4993, 0.8321, 0.5735], ["Si", 0.4997, 0.3325, 0.5738], ["Si", 0.6658, 0.6656, 0.5734], ["Si", 0.8324, 0.9993, 0.5735], ["Si", 0.6666, 0.1661, 0.5737], ["Si", 0.8321, 0.4983, 0.5737], ["Si", 0.9993, 0.8329, 0.5731], ["Si", 0.9995, 0.3325, 0.5736], ["C", 0.1667, 0.5, 0.5589], ["C", 0.3333, 0.8333, 0.5589], ["C", 0.1667, 1.0, 0.5589], ["C", 0.3333, 0.3333, 0.5589], ["C", 0.5, 0.6667, 0.5589], ["C", 0.5, 0.1667, 0.5589], ["C", 0.6667, 0.5, 0.5589], ["C", 0.8333, 0.8333, 0.5589], ["C", 0.6667, 1.0, 0.5589], ["C", 0.8333, 0.3333, 0.5589], ["C", 0.0, 0.6667, 0.5589], ["C", 0.0, 0.1667, 0.5589], ["Si", 0.1667, 0.5, 0.5153], ["Si", 0.3333, 0.8333, 0.5153], ["Si", 0.1667, 1.0, 0.5153], ["Si", 0.3333, 0.3333, 0.5153], ["Si", 0.5, 0.6667, 0.5153], ["Si", 0.5, 0.1667, 0.5153], ["Si", 0.6667, 0.5, 0.5153], ["Si", 0.8333, 0.8333, 0.5153], ["Si", 0.6667, 1.0, 0.5153], ["Si", 0.8333, 0.3333, 0.5153], ["Si", 0.0, 0.6667, 0.5153], ["Si", 0.0, 0.1667, 0.5153], ["C", 0.1667, 0.6667, 0.5007], ["C", 0.3333, 0.0, 0.5007], ["C", 0.1667, 0.1667, 0.5007], ["C", 0.3333, 0.5, 0.5007], ["C", 0.5, 0.8333, 0.5007], ["C", 0.5, 0.3333, 0.5007], ["C", 0.6667, 0.6667, 0.5007], ["C", 0.8333, 0.0, 0.5007], ["C", 0.6667, 0.1667, 0.5007], ["C", 0.8333, 0.5, 0.5007], ["C", 0.0, 0.8333, 0.5007], ["C", 0.0, 0.3333, 0.5007], ["Si", 0.1667, 0.6667, 0.4573], ["Si", 0.3333, 0.0, 0.4573], ["Si", 0.1667, 0.1667, 0.4573], ["Si", 0.3333, 0.5, 0.4573], ["Si", 0.5, 0.8333, 0.4573], ["Si", 0.5, 0.3333, 0.4573], ["Si", 0.6667, 0.6667, 0.4573], ["Si", 0.8333, 0.0, 0.4573], ["Si", 0.6667, 0.1667, 0.4573], ["Si", 0.8333, 0.5, 0.4573], ["Si", 0.0, 0.8333, 0.4573], ["Si", 0.0, 0.3333, 0.4573], ["C", 1.0, 0.5, 0.4429], ["C", 0.1667, 0.8333, 0.4429], ["C", 0.0, 0.0, 0.4429], ["C", 0.1667, 0.3333, 0.4429], ["C", 0.3333, 0.6667, 0.4429], ["C", 0.3333, 0.1667, 0.4429], ["C", 0.5, 0.5, 0.4429], ["C", 0.6667, 0.8333, 0.4429], ["C", 0.5, 1.0, 0.4429], ["C", 0.6667, 0.3333, 0.4429], ["C", 0.8333, 0.6667, 0.4429], ["C", 0.8333, 0.1667, 0.4429], ["Si", 1.0, 0.5, 0.3993], ["Si", 0.1667, 0.8333, 0.3993], ["Si", 0.0, 0.0, 0.3993], ["Si", 0.1667, 0.3333, 0.3993], ["Si", 0.3333, 0.6667, 0.3993], ["Si", 0.3333, 0.1667, 0.3993], ["Si", 0.5, 0.5, 0.3993], ["Si", 0.6667, 0.8333, 0.3993], ["Si", 0.5, 1.0, 0.3993], ["Si", 0.6667, 0.3333, 0.3993], ["Si", 0.8333, 0.6667, 0.3993], ["Si", 0.8333, 0.1667, 0.3993], ["C", 0.1667, 0.6667, 0.3847], ["C", 0.3333, 0.0, 0.3847], ["C", 0.1667, 0.1667, 0.3847], ["C", 0.3333, 0.5, 0.3847], ["C", 0.5, 0.8333, 0.3847], ["C", 0.5, 0.3333, 0.3847], ["C", 0.6667, 0.6667, 0.3847], ["C", 0.8333, 0.0, 0.3847], ["C", 0.6667, 0.1667, 0.3847], ["C", 0.8333, 0.5, 0.3847], ["C", 0.0, 0.8333, 0.3847], ["C", 0.0, 0.3333, 0.3847], ["H", 0.1667, 0.6667, 0.3601], ["H", 0.3333, 0.0, 0.3601], ["H", 0.1667, 0.1667, 0.3601], ["H", 0.3333, 0.5, 0.3601], ["H", 0.5, 0.8333, 0.3601], ["H", 0.5, 0.3333, 0.3601], ["H", 0.6667, 0.6667, 0.3601], ["H", 0.8333, 0.0, 0.3601], ["H", 0.6667, 0.1667, 0.3601], ["H", 0.8333, 0.5, 0.3601], ["H", 0.0, 0.8333, 0.3601], ["H", 0.0, 0.3333, 0.3601], ["Si", 0.0078, 0.508, 0.9993], ["Si", 0.1725, 0.8438, 0.9981], ["Si", 0.0017, 0.0061, 0.9992], ["Si", 0.1699, 0.3424, 0.0002], ["Si", 0.3348, 0.6715, 0.0004], ["Si", 0.3393, 0.1732, 0.9991], ["Si", 0.502, 0.5067, 0.9993], ["Si", 0.6718, 0.8382, 0.9996], ["Si", 0.503, 0.0041, 0.0003], ["Si", 0.6674, 0.3348, 0.0022], ["Si", 0.8374, 0.6704, 0.9996], ["Si", 0.8346, 0.1721, 0.0004], ["C", 0.1706, 0.6746, 0.0142], ["C", 0.3376, 0.007, 0.0144], ["C", 0.1705, 0.1727, 0.0127], ["C", 0.336, 0.5051, 0.0148], ["C", 0.5036, 0.8366, 0.0137], ["C", 0.5023, 0.3393, 0.0141], ["C", 0.6705, 0.6704, 0.0137], ["C", 0.836, 0.0048, 0.0142], ["C", 0.6685, 0.17, 0.0154], ["C", 0.8368, 0.5034, 0.0141], ["C", 0.0016, 0.8387, 0.0134], ["C", 0.003, 0.3389, 0.0145], ["Si", 0.1673, 0.6681, 0.0576], ["Si", 0.3338, 0.0011, 0.0577], ["Si", 0.1672, 0.1674, 0.0574], ["Si", 0.3335, 0.5007, 0.058], ["Si", 0.5004, 0.8336, 0.0577], ["Si", 0.4999, 0.334, 0.0579], ["Si", 0.6674, 0.6672, 0.0576], ["Si", 0.8337, 0.0004, 0.0578], ["Si", 0.6668, 0.1669, 0.0584], ["Si", 0.8344, 0.5006, 0.0579], ["Si", 1.0, 0.8342, 0.0574], ["Si", 0.0007, 0.3345, 0.0579], ["C", 0.1667, 0.5, 0.0724], ["C", 0.3333, 0.8333, 0.0724], ["C", 0.1667, 1.0, 0.0724], ["C", 0.3333, 0.3333, 0.0724], ["C", 0.5, 0.6667, 0.0724], ["C", 0.5, 0.1667, 0.0724], ["C", 0.6667, 0.5, 0.0724], ["C", 0.8333, 0.8333, 0.0724], ["C", 0.6667, 1.0, 0.0724], ["C", 0.8333, 0.3333, 0.0724], ["C", 0.0, 0.6667, 0.0724], ["C", 0.0, 0.1667, 0.0724], ["Si", 0.1667, 0.5, 0.116], ["Si", 0.3333, 0.8333, 0.116], ["Si", 0.1667, 1.0, 0.116], ["Si", 0.3333, 0.3333, 0.116], ["Si", 0.5, 0.6667, 0.116], ["Si", 0.5, 0.1667, 0.116], ["Si", 0.6667, 0.5, 0.116], ["Si", 0.8333, 0.8333, 0.116], ["Si", 0.6667, 1.0, 0.116], ["Si", 0.8333, 0.3333, 0.116], ["Si", 0.0, 0.6667, 0.116], ["Si", 0.0, 0.1667, 0.116], ["C", 0.1667, 0.6667, 0.1305], ["C", 0.3333, 0.0, 0.1305], ["C", 0.1667, 0.1667, 0.1305], ["C", 0.3333, 0.5, 0.1305], ["C", 0.5, 0.8333, 0.1305], ["C", 0.5, 0.3333, 0.1305], ["C", 0.6667, 0.6667, 0.1305], ["C", 0.8333, 0.0, 0.1305], ["C", 0.6667, 0.1667, 0.1305], ["C", 0.8333, 0.5, 0.1305], ["C", 0.0, 0.8333, 0.1305], ["C", 0.0, 0.3333, 0.1305], ["Si", 0.1667, 0.6667, 0.174], ["Si", 0.3333, 0.0, 0.174], ["Si", 0.1667, 0.1667, 0.174], ["Si", 0.3333, 0.5, 0.174], ["Si", 0.5, 0.8333, 0.174], ["Si", 0.5, 0.3333, 0.174], ["Si", 0.6667, 0.6667, 0.174], ["Si", 0.8333, 0.0, 0.174], ["Si", 0.6667, 0.1667, 0.174], ["Si", 0.8333, 0.5, 0.174], ["Si", 0.0, 0.8333, 0.174], ["Si", 0.0, 0.3333, 0.174], ["C", 1.0, 0.5, 0.1884], ["C", 0.1667, 0.8333, 0.1884], ["C", 0.0, 0.0, 0.1884], ["C", 0.1667, 0.3333, 0.1884], ["C", 0.3333, 0.6667, 0.1884], ["C", 0.3333, 0.1667, 0.1884], ["C", 0.5, 0.5, 0.1884], ["C", 0.6667, 0.8333, 0.1884], ["C", 0.5, 1.0, 0.1884], ["C", 0.6667, 0.3333, 0.1884], ["C", 0.8333, 0.6667, 0.1884], ["C", 0.8333, 0.1667, 0.1884], ["Si", 1.0, 0.5, 0.232], ["Si", 0.1667, 0.8333, 0.232], ["Si", 0.0, 0.0, 0.232], ["Si", 0.1667, 0.3333, 0.232], ["Si", 0.3333, 0.6667, 0.232], ["Si", 0.3333, 0.1667, 0.232], ["Si", 0.5, 0.5, 0.232], ["Si", 0.6667, 0.8333, 0.232], ["Si", 0.5, 1.0, 0.232], ["Si", 0.6667, 0.3333, 0.232], ["Si", 0.8333, 0.6667, 0.232], ["Si", 0.8333, 0.1667, 0.232], ["C", 0.1667, 0.6667, 0.2465], ["C", 0.3333, 0.0, 0.2465], ["C", 0.1667, 0.1667, 0.2465], ["C", 0.3333, 0.5, 0.2465], ["C", 0.5, 0.8333, 0.2465], ["C", 0.5, 0.3333, 0.2465], ["C", 0.6667, 0.6667, 0.2465], ["C", 0.8333, 0.0, 0.2465], ["C", 0.6667, 0.1667, 0.2465], ["C", 0.8333, 0.5, 0.2465], ["C", 0.0, 0.8333, 0.2465], ["C", 0.0, 0.3333, 0.2465], ["H", 0.1667, 0.6667, 0.2712], ["H", 0.3333, 0.0, 0.2712], ["H", 0.1667, 0.1667, 0.2712], ["H", 0.3333, 0.5, 0.2712], ["H", 0.5, 0.8333, 0.2712], ["H", 0.5, 0.3333, 0.2712], ["H", 0.6667, 0.6667, 0.2712], ["H", 0.8333, 0.0, 0.2712], ["H", 0.6667, 0.1667, 0.2712], ["H", 0.8333, 0.5, 0.2712], ["H", 0.0, 0.8333, 0.2712], ["H", 0.0, 0.3333, 0.2712], ["O", 0.8355, 0.6656, 0.6687], ["O", 0.5112, 0.0135, 0.9631], ["Sc", 0.8118, 0.3016, 0.7009], ["Sc", 0.5426, 0.7324, 0.8189], ["Sc", 0.665, 0.969, 0.7491], ["O", 0.6676, 0.6938, 0.9077], ["Sc", 0.645, 0.4675, 0.7344], ["O", 0.001, 0.019, 0.9604], ["Sc", 0.9077, 0.8319, 0.763], ["Al", 0.8271, 0.4816, 0.9487], ["Sc", 0.8662, 0.3726, 0.8763], ["Sc", 0.334, 0.3315, 0.6961], ["O", 0.482, 0.8206, 0.7866], ["O", 0.0977, 0.9591, 0.7783], ["O", 0.6865, 0.8675, 0.8492], ["O", 0.4619, 0.2851, 0.7261], ["O", 0.1774, 0.6975, 0.7906], ["Sc", 0.1713, 0.5252, 0.814], ["O", 0.841, 0.9643, 0.7318], ["O", 0.3339, 0.4953, 0.7201], ["O", 0.8464, 0.5179, 0.9086], ["O", 0.4939, 0.5122, 0.9617], ["O", 0.4824, 0.8252, 0.7266], ["O", 0.199, 0.6754, 0.9067], ["Sc", 0.2203, 0.5324, 0.8764], ["N", 0.1573, 0.3195, 0.6719], ["O", 0.3259, 0.6514, 0.6694], ["O", 0.8681, 0.0398, 0.9036], ["O", 0.8386, 0.1645, 0.6703], ["O", 0.3049, 0.9805, 0.724], ["O", 0.679, 0.8332, 0.9616], ["O", 0.6709, 0.3365, 0.9634], ["N", 0.6542, 0.1517, 0.7311], ["O", 0.6576, 0.3083, 0.6713], ["Al", 0.3383, 0.3544, 0.8258], ["O", 0.5174, 0.8684, 0.9039], ["O", 0.2753, 0.2479, 0.7921], ["Al", 0.8384, 0.8612, 0.8351], ["O", 0.0405, 0.5402, 0.8481], ["O", 0.6587, 0.8148, 0.6692], ["O", 0.8423, 0.6546, 0.9609], ["O", 0.1653, 0.1474, 0.7206], ["O", 0.6805, 0.2046, 0.8978], ["O", 0.4925, 0.4967, 0.6699], ["Sc", 0.1907, 0.0545, 0.8193], ["O", 0.4916, 0.992, 0.6681], ["Sc", 0.1852, 0.0244, 0.9314], ["Sc", 0.9911, 0.5367, 0.7611], ["N", 0.1747, 0.8656, 0.9598], ["N", 0.0105, 0.5169, 0.9591], ["Sc", 0.2919, 0.1336, 0.7568], ["O", 0.525, 0.3616, 0.9032], ["O", 0.353, 0.1888, 0.9602], ["O", 0.8662, 0.2056, 0.8532], ["O", 0.9829, 0.8127, 0.7201], ["O", 0.9041, 0.6428, 0.7866], ["O", 0.3671, 0.0514, 0.904], ["Sc", 0.9917, 0.6544, 0.6952], ["O", 0.205, 0.883, 0.8414], ["O", 0.1407, 0.6476, 0.7275], ["Sc", 0.6171, 0.1934, 0.7757], ["O", 0.1468, 0.8197, 0.668], ["Sc", 0.492, 0.1209, 0.6992], ["Sc", 0.3205, 0.8259, 0.7492], ["O", 0.3485, 0.6971, 0.844], ["Sc", 0.381, 0.8987, 0.8154], ["Sc", 0.4888, 0.6738, 0.6997], ["Sc", 0.8113, 0.8123, 0.6963], ["Sc", 0.3507, 0.8701, 0.8845], ["Sc", 0.0322, 0.705, 0.827], ["O", 0.9945, 0.4924, 0.6695], ["O", 0.3277, 0.1512, 0.6694], ["Sc", 0.9945, 0.1601, 0.701], ["O", 0.9923, 0.3285, 0.7219], ["N", 0.997, 0.0427, 0.8336], ["Sc", 0.1657, 0.4913, 0.6986], ["O", 0.8369, 0.1771, 0.9632], ["O", 0.5047, 0.5221, 0.8229], ["Sc", 0.6995, 0.5493, 0.8857], ["O", 0.6956, 0.4037, 0.8503], ["O", 0.1694, 0.3584, 0.9614], ["N", 0.1884, 0.3755, 0.8424], ["O", 0.7489, 0.7746, 0.7984], ["Sc", 0.0553, 0.7131, 0.9304], ["O", 0.0123, 0.8568, 0.9096], ["O", 0.8422, 0.4913, 0.7249], ["Sc", 0.9256, 0.1897, 0.8101], ["Sc", 0.7037, 0.5409, 0.812], ["Sc", 0.367, 0.3618, 0.9298], ["Sc", 0.0522, 0.1848, 0.871], ["Sc", 0.5089, 0.212, 0.8685], ["O", 0.5054, 0.018, 0.8529], ["Sc", 0.5087, 0.7117, 0.9323], ["O", 0.7396, 0.0993, 0.7886], ["O", 0.987, 0.988, 0.6698], ["O", 0.1723, 0.1981, 0.9105], ["Sc", 0.1577, 0.9817, 0.6955], ["Sc", 0.841, 0.8575, 0.9285], ["O", 0.3283, 0.661, 0.9623], ["Al", 0.1764, 0.5218, 0.9392], ["O", 0.8452, 0.7004, 0.8472], ["O", 0.3297, 0.5227, 0.9134], ["N", 0.4018, 0.0461, 0.784], ["O", 0.6646, 0.6603, 0.7256], ["Sc", 0.6866, 0.0205, 0.878], ["O", 0.0002, 0.3906, 0.7893], ["O", 0.347, 0.2175, 0.8474], ["Sc", 0.5388, 0.1602, 0.9346], ["O", 0.0393, 0.372, 0.9038], ["O", 0.6466, 0.3988, 0.7779], ["Sc", 0.9881, 0.1966, 0.9359]]}, "definitions": "The barrier for holes is the channel's valence edge less the insulator's, and that for electrons is the insulator's conduction edge less the channel's. By our own rule, the glass's valence edge passes over one filled level for every 20 anions, which in oxides usually puts it 0.2 to 0.7 eV under the highest, and with nitrogen can put it further. Its conduction edge passes over up to as many empty levels that are spread over fewer than ten atoms.", "run_times": ["r²SCAN and HSE06 on the channel's crystal (8 atoms): 8 s on 16 vCPUs (Intel Xeon).", "melt, quench and vibrations of the glass with PET-MAD, 6 runs (107 atoms): 1,516 to 3,002 s each on 4 vCPUs (AMD EPYC, Intel Xeon).", "r²SCAN relaxation of the glass in the DFT code, 6 runs (107 atoms): 101 to 577 s each on 16 vCPUs (AMD EPYC, Intel Xeon).", "levels of the glass in the DFT code, once with HSE06 and twice with dielectric-dependent PBE0, 6 runs (107 atoms): 241 to 368 s each on 16 vCPUs (AMD EPYC).", "melt and quench of the insulator on the channel with PET-MAD, 10 runs (279 atoms): 813 to 1,765 s each on 16 vCPUs (AMD EPYC, Intel Xeon).", "r²SCAN relaxation of the stack in the DFT code, 10 runs (375 atoms): 163 to 303 s each on 16 vCPUs (AMD EPYC, Intel Xeon)."]}